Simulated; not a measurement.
{"formula": "Y2AuSi", "space_group": "P2_1/m", "property": "electric field gradients and quadrupole couplings", "method": {"name": "r²SCAN", "program": "dft", "known_error": "These runs use's own PAW data, which differ from the ground state's."}, "notes": ["The gradients are for atoms at rest. Vzz is the tensor's principal value of largest size. A coupling is the size of eQVzz/h, for the isotope's tabulated quadrupole moment Q (Stone, IAEA, INDC(NDS)-0833, 2021). A site's number counts its element's sites in the structure's order.", "Spin–orbit coupling is left out, which can move the gradients at and beside Au. In our tests it moved some heavy elements' by next to nothing, and Bi's in Bi₂Se₃ by over half."], "caution": "Some of these results are doubtful; see the notes after them.", "values": {"sites": {"Y1": {"Vzz_1e21_V_per_m2": -1.09, "asymmetry": 0.62}, "Y2": {"Vzz_1e21_V_per_m2": -1.41, "asymmetry": 0.03}, "Au": {"Vzz_1e21_V_per_m2": 19.2, "asymmetry": 0.64, "Vzz_axis": "along c", "isotope": "197Au", "quadrupole_coupling_size_MHz": 254, "highest_NQR_line_MHz": 135}, "Si": {"Vzz_1e21_V_per_m2": -0.92, "asymmetry": 0.67}}}, "structure": {"cell": {"a": 5.807, "b": 4.232, "c": 8.125, "beta": 110.52}, "sites": [["Y", "2e", 0.217, 0.25, 0.4272], ["Y", "2e", 0.2206, 0.25, 0.9307], ["Au", "2e", 0.6602, 0.25, 0.7898], ["Si", "2e", 0.6588, 0.25, 0.2898]], "relaxed_in": "r²SCAN", "starting_structure": "a calculated one from the Alexandria database"}, "ground_state": {"method": "r²SCAN", "program": "dft", "energy_above_hull_meV_per_atom": 43, "magnetic_order": "none"}, "notes_on_the_results": {"notes": ["By Löwdin's projections in the DFT code, Au's d orbitals hold 9.52 electrons, and dxy + dx²−y² − (dxz + dyz)/2 − dz² is −0.03, with z along the axis of Vzz. These counts move charge from anions to cations, so they compare only between sites with like neighbours, and to about 0.03 electron. A positive imbalance makes Vzz more positive, but uneven p orbitals, which aren't counted, often outweigh it.", "The gradient at Au is less sure than the known error says. Those of linear gold(I) were 11 to 38% too small, and those of square-planar gold(III) up to 1.9 mm/s off, most of all where the measured one is near zero.", "At Y1, Y2 and Si, a coarser mesh of k-points may change the gradient by up to a quarter, or by 0.04 × 10²¹ V/m² where it is small."]}, "run_times": {"this_property": ["r²SCAN single point with electric field gradients (8 atoms, 2,112 k-points): 1.9 min on 16 vCPUs (Intel Xeon).", "r²SCAN single point with electric field gradients on a coarser k-mesh as a check (8 atoms, 972 k-points): 57 s on 4 vCPUs (Intel Xeon).", "r²SCAN single point (8 atoms, 490 k-points): 11 s on 16 vCPUs (Intel Xeon).", "Together these used 38 vCPU-minutes."]}}